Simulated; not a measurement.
{"material": "amorphous Ta₈₃Ba₁₇ oxide", "family": "optical oxide films and glasses", "design": {"base": "Ta", "second": "Ba", "second_percent": 17, "third": null, "third_percent": 0, "fourth": null, "fourth_percent": 0}, "nominal_atomic_percent": {"Ba": 5.24, "O": 69.18, "Ta": 25.58}, "method": "One cell of this glass, which learned potentials quenched from the melt and DFT then relaxed. One cell's values scatter about the glass's. Springs kept the hot anions from pairing. So fast a quench leaves more disorder than a real glass has, and the composition may really crystallise or unmix. VASP then calculated the cells in r²SCAN+rVV10 at one k-point, without spin. A cell counts as relaxed if no force is over 0.15 eV/Å. A learned potential proposes how the ions follow a strain or a field, and directions in which it slides are pinned. That can leave one cell's modulus a fifth too high. The moduli are Voigt's averages, an upper bound. Neighbours are counted within 1.32 times the cation's usual distance to its three nearest anions, and their means are over the cations. The mean bond length averages each kind of bond's median. The formation energy is from the elements' crystals and molecules, whose runs had their own cutoff and k-meshes, with no correction. The electrons' responses are plain r²SCAN's. The spectrum is of independent electrons on a finer mesh, with the empty bands raised by HSE06's shift. Tauc's line is fitted where α is 30,000 to 200,000 per cm, and no gap is given where it ends well below the cells' lowest transitions. The index is at 633 nm, from ε∞ in a finite field, with that spectrum's dispersion.", "check_against_measurements": {"summary": "Against measurements on dense films and bulk glasses of oxides and oxynitrides, this method's mean error, and its root-mean-square error in a change, were: density 1% low and 5% (45 cases); Young's modulus 18% low and 21% (29 cases); index 1% high and 3% (34 cases); dielectric constant κ 3% low and 37% (76 cases); Tauc gap 13% low and 23% (31 cases, and 1 with no value). Over amorphous materials of all sorts, they were 1% high and 2% for 50 bond lengths, and 1% high and 13% for 53 coordination numbers. No formation energy or thermal conductivity was compared.", "properties": {"density": {"bar": "met", "least_change_taken_as_resolved": "12%"}, "Young's modulus": {"bar": "missed, with an error in a change of 21% (23% among films), against a bar of 11% and 64% for predicting no change", "least_change_taken_as_resolved": "26%"}, "refractive index": {"bar": "missed, with an error in a change of 4.1% among films, against a bar of 3.5% and 19% for predicting no change", "least_change_taken_as_resolved": "7%"}, "dielectric constant κ": {"bar": "missed, with an error in a change of 37% (45% among films), against a bar of 15% and 90% for predicting no change", "least_change_taken_as_resolved": "57%"}, "Tauc gap": {"bar": "missed, with an error in a change of 23%, against a bar of 9% and 39% for predicting no change", "least_change_taken_as_resolved": "26%"}, "mean bond length": {"bar": "missed, with an error in a change of 2.7% among films, against a bar of 2% and 22% for predicting no change", "least_change_taken_as_resolved": "4%"}, "mean coordination number": {"bar": "missed, with an error in a change of 13% (15% among films), against a bar of 10% and 69% for predicting no change", "least_change_taken_as_resolved": "17%"}}}, "atoms_in_the_cell": {"Ba": 6, "O": 71, "Ta": 26}, "density_g_per_cm3": 7.473, "youngs_modulus_gpa": 90.417, "mean_coordination": 6.344, "mean_bond_length_angstrom": 2.179, "formation_energy_ev_per_atom": -3.121, "bulk_modulus_gpa": 68.049, "shear_modulus_gpa": 35.359, "failures": [], "structure_from_the_learned_potential": {"cubic_cell_side_angstrom": 11.546, "positions_angstrom": {"Ba": [[8.445, 6.6, 7.352], [11.409, 0.428, 11.338], [10.838, 5.787, 4.514], [3.33, 2.906, 5.433], [3.22, 2.556, 9.834], [7.129, 0.725, 10.827]], "O": [[0.814, 10.285, 7.146], [5.047, 1.151, 4.15], [10.101, 9.765, 0.374], [5.561, 3.327, 2.797], [1.972, 1.991, 0.457], [7.178, 11.128, 1.74], [10.03, 0.719, 4.253], [2.922, 9.351, 10.327], [5.351, 0.26, 6.515], [1.489, 10.057, 4.442], [0.106, 8.995, 9.827], [2.314, 6.611, 11.111], [0.197, 2.286, 8.85], [9.666, 4.565, 8.271], [4.856, 6.871, 10.324], [11.11, 2.994, 0.959], [9.222, 9.0, 8.258], [9.334, 11.007, 9.75], [0.272, 7.589, 0.624], [5.415, 9.132, 9.015], [5.874, 5.69, 4.561], [0.984, 3.465, 3.981], [5.843, 10.031, 11.423], [0.156, 7.988, 3.376], [9.751, 10.153, 3.137], [2.322, 1.741, 7.406], [10.106, 7.026, 10.225], [5.186, 2.169, 0.663], [7.091, 10.989, 8.429], [2.529, 7.122, 2.754], [2.971, 2.294, 2.828], [3.548, 5.505, 5.867], [0.49, 1.195, 2.816], [8.444, 4.795, 5.248], [6.512, 8.178, 5.871], [1.695, 4.711, 1.586], [3.37, 10.15, 7.772], [8.946, 7.606, 4.594], [3.557, 5.062, 8.625], [3.907, 8.107, 4.712], [10.92, 3.178, 6.289], [6.229, 2.995, 5.624], [7.687, 1.869, 3.754], [5.937, 5.836, 7.436], [8.793, 9.93, 6.027], [7.745, 4.343, 2.496], [10.009, 3.363, 3.357], [1.453, 7.28, 5.722], [7.464, 5.958, 9.717], [9.222, 1.328, 1.516], [4.422, 11.164, 2.108], [5.582, 4.006, 10.386], [9.241, 7.438, 1.535], [8.041, 8.332, 10.857], [4.786, 0.544, 9.44], [7.288, 11.023, 4.366], [6.658, 8.845, 3.066], [4.52, 8.34, 1.12], [0.461, 5.229, 9.642], [6.867, 5.805, 0.663], [0.685, 0.887, 5.423], [10.383, 0.467, 7.56], [1.017, 5.018, 7.035], [8.029, 0.909, 6.621], [9.516, 4.982, 0.514], [7.696, 3.057, 0.368], [1.386, 11.441, 9.259], [1.594, 7.519, 8.596], [0.462, 10.287, 1.993], [4.418, 5.085, 1.161], [3.906, 7.52, 7.315]], "Ta": [[4.958, 6.934, 5.829], [6.129, 3.994, 1.023], [0.546, 7.033, 10.286], [7.014, 4.218, 4.332], [4.582, 1.567, 2.411], [5.651, 9.789, 1.771], [4.612, 8.717, 10.658], [11.146, 2.364, 4.664], [8.44, 6.5, 11.487], [9.608, 9.128, 10.117], [1.773, 9.645, 8.616], [1.997, 8.221, 4.284], [10.72, 8.594, 1.786], [5.148, 10.873, 8.168], [5.661, 5.54, 9.31], [0.057, 11.06, 3.626], [6.665, 1.104, 5.396], [11.349, 4.021, 8.195], [0.765, 0.722, 7.52], [9.273, 3.376, 1.542], [8.857, 10.926, 7.653], [7.781, 8.967, 4.709], [2.575, 6.116, 7.438], [1.234, 2.84, 1.881], [8.487, 0.302, 2.967], [2.885, 6.09, 1.254]]}}, "structure_relaxed_by_dft": {"cubic_cell_side_angstrom": 11.399, "positions_angstrom": {"Ba": [[8.572, 6.386, 7.097], [11.242, 0.494, 10.978], [10.638, 5.766, 3.474], [3.319, 2.981, 5.272], [3.258, 2.496, 9.643], [6.999, 0.54, 10.797]], "O": [[0.773, 10.2, 6.873], [4.932, 1.092, 4.166], [9.781, 9.781, 0.316], [5.613, 3.166, 2.777], [1.997, 1.91, 0.353], [6.442, 11.366, 2.017], [10.0, 0.454, 4.046], [2.744, 9.268, 10.179], [5.119, 0.476, 6.677], [2.099, 10.142, 4.154], [0.06, 8.919, 9.667], [2.341, 6.665, 11.097], [0.353, 2.274, 8.906], [9.607, 4.333, 8.167], [4.792, 6.667, 10.31], [10.99, 2.849, 0.862], [9.045, 8.795, 8.073], [9.108, 10.843, 9.534], [0.227, 7.675, 0.746], [5.243, 8.912, 9.097], [5.989, 5.557, 4.458], [0.929, 3.562, 3.959], [5.614, 9.672, 0.151], [11.326, 8.834, 3.633], [8.869, 9.815, 2.892], [2.367, 1.794, 7.253], [9.995, 6.946, 10.136], [5.075, 2.149, 0.614], [6.931, 10.619, 8.216], [2.034, 6.931, 2.985], [3.056, 2.367, 2.703], [3.521, 5.542, 5.65], [0.637, 1.298, 2.876], [8.599, 4.581, 5.09], [6.579, 8.087, 5.763], [1.653, 4.718, 1.529], [3.332, 9.868, 7.534], [8.923, 7.392, 4.458], [3.621, 4.995, 8.42], [4.072, 8.036, 4.555], [11.134, 2.719, 6.382], [6.125, 3.014, 5.663], [7.65, 1.903, 3.939], [6.016, 5.683, 7.231], [8.891, 9.812, 5.822], [7.722, 4.203, 2.402], [9.89, 3.141, 3.217], [1.618, 7.534, 5.905], [7.42, 5.876, 9.564], [8.904, 1.176, 1.456], [3.887, 10.956, 2.142], [5.514, 3.964, 10.24], [9.126, 7.372, 1.529], [7.877, 8.226, 10.72], [4.68, 0.345, 9.516], [7.082, 10.905, 4.493], [6.425, 8.728, 3.078], [4.054, 8.073, 1.354], [0.518, 5.208, 9.593], [6.762, 5.731, 0.694], [0.798, 0.771, 5.239], [10.271, 0.452, 7.549], [1.051, 4.99, 6.935], [7.903, 0.938, 6.666], [9.476, 4.946, 0.563], [7.602, 3.013, 0.212], [1.409, 11.316, 8.99], [1.624, 7.421, 8.543], [0.25, 10.476, 1.826], [4.353, 5.055, 1.33], [4.074, 7.394, 7.237]], "Ta": [[5.161, 6.769, 5.775], [6.044, 3.909, 1.019], [0.583, 7.007, 10.231], [7.088, 4.011, 4.279], [4.602, 1.375, 2.35], [5.22, 9.608, 1.981], [4.331, 8.477, 10.642], [11.085, 2.279, 4.508], [8.317, 6.413, 11.333], [9.424, 8.97, 9.898], [1.681, 9.526, 8.351], [2.245, 8.248, 4.359], [10.423, 8.779, 1.747], [5.021, 10.629, 8.148], [5.594, 5.46, 9.15], [0.366, 10.806, 3.667], [6.446, 1.105, 5.487], [11.332, 3.94, 8.136], [0.761, 0.854, 7.3], [9.172, 3.227, 1.379], [8.744, 10.777, 7.474], [7.868, 8.86, 4.499], [2.606, 6.113, 7.256], [1.346, 2.791, 1.784], [8.234, 0.291, 3.018], [2.892, 6.166, 1.412]]}}, "run_times": ["melt and quench on the learned potential PET-MAD-S 1.6 (with VASP's single points, to correct its pressure), 6 runs (101 to 103 atoms): 9,296 to 19,247 s each on 4 vCPUs (AMD EPYC).", "r²SCAN+rVV10 relaxation in VASP, 6 runs (101 to 103 atoms): 757 to 4,687 s each on 16 vCPUs (AMD EPYC, Intel Xeon).", "r²SCAN response to a field in VASP, 4 runs (101 to 103 atoms): 2,161 to 4,337 s each on 16 vCPUs (AMD EPYC).", "r²SCAN+rVV10 force constants in VASP, 4 runs (101 to 103 atoms): 706 to 1,718 s each on 16 vCPUs (AMD EPYC, Intel Xeon).", "r²SCAN+rVV10 elastic constants in VASP, 5 runs (101 to 103 atoms): 1,154 to 2,256 s each on 16 vCPUs (AMD EPYC, Intel Xeon).", "HSE06 levels in VASP, 4 runs (101 to 103 atoms): 360 to 554 s each on 16 vCPUs (AMD EPYC, Intel Xeon).", "r²SCAN optical spectrum in VASP, 4 runs (101 to 103 atoms): 824 to 1,915 s each on 16 vCPUs (AMD EPYC, Intel Xeon).", "r²SCAN response to a field in VASP (again, by damped steps, as the Born charges had missed their sum rule) (101 atoms): 3,526 s on 16 vCPUs (AMD EPYC).", "r²SCAN+rVV10 elastic constants in VASP, with no result: 1,569 s on 16 vCPUs (Intel Xeon)."]}